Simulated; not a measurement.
{"formula": "InGaP2", "space_group": "R3m", "property": "point defect", "of": {"defect": "Ga on In's site"}, "method": {"name": "HSE06 supercell at one k-point, with the atoms held where r²SCAN left them after a search in PBEsol, and corrected for its size", "program": "VASP 6.6.1, with our DFT code for the band gap and the permittivities, and pydefect 0.10.1 for the correction", "known_error": "This sort of defect wasn't checked systematically, but donors' levels deeper than 0.1 eV were 0.3 eV from measured ones on average, and anion vacancies' 0.5 eV."}, "notes": ["Charges from +2 to −2 were calculated, in a supercell of 48 atoms whose images lie 10.6 Å apart. There, at one mean-value k-point, away from Γ, VASP relaxed 16 defect structures with PBEsol, and then, with r²SCAN, the best at each charge that the defect held. A relaxation stops, often at its first step in the second functional, once it is predicted to gain under 4 meV more in the first or 8 meV in the second, and that gain is counted. One that runs out of steps may have up to 50 meV left. The size correction (after Kumagai and Oba) uses a static permittivity of 12.2 to 12.4 by axis.", "VASP then ran HSE06 on one of the defect's structures and on the perfect cell, with the atoms held. Those are the states that were stable in r²SCAN or might become so, and the hybrid hasn't tested any other charge. The valence-band top is the perfect cell's highest level, moved by r²SCAN's step from its k-point to the true top, and the gap of 1.5 eV is HSE06's by our DFT code.", "An electron that might trap itself beside it wasn't sought. Only the nearest neighbours are listed, so longer bonds may be left out."], "caution": "The crystal's structure or ground state is in some doubt; see the notes after the results.", "structure": {"cell": {"a": 4.014, "c": 19.761}, "sites": [["In", "3a", 0, 0, 0], ["Ga", "3a", 0, 0, 0.4997], ["P", "3a", 0, 0, 0.1293], ["P", "3a", 0, 0, 0.6187]], "relaxed_in": "r²SCAN", "starting_structure": "a calculated one from the Materials Project"}, "values": {"host_band_gap_eV": 1.49, "stable_charges": [0], "transition_levels": []}, "ground_state": {"method": "r²SCAN", "program": "our DFT code", "energy_above_hull_meV_per_atom": 42, "magnetic_order": "none"}, "notes_on_the_results": {"notes": ["The defect is neutral at every Fermi level, with no level found in the gap. No positive state was found to be stable in the gap. No negative state was found to be stable in the gap.", "Counting from the valence-band top, the study from r²SCAN's energies, in the same gap, has no level in the gap.", "At a charge of 0, it has 4 P at 2.35 to 2.41 Å, where In had 4 P at 2.50 to 2.55 Å.", "The remaining notes are on the crystal's structure and ground state.", "Another structure of this formula, one from Alexandria in space group I-42d, lies 30 meV per atom below the crystal.", "At its size, the gap in r²SCAN is typically 20 to 40% too narrow, by our tests, and can be under half the real one."]}, "run_times": {"this_property": ["Our DFT code, r²SCAN single point (4 atoms, 108 k-points): 6 s on 4 vCPUs (AMD EPYC).", "Our DFT code, HSE06 single point with band energies (4 atoms, 196 k-points, bands at 1 k-point): 26 s on 16 vCPUs (AMD EPYC).", "Our DFT code, r²SCAN single point with band energies (4 atoms, 196 k-points, bands at 4 k-points): 5 s on 4 vCPUs (AMD EPYC).", "Our DFT code, r²SCAN DFPT Γ-point phonons, permittivity and Born charges with their ground state (4 atoms, 256 k-points, 864-point k-mesh for the density and further k-points of its own for the field's response): 25 s on 16 vCPUs (AMD EPYC).", "pydefect, finite-size charge corrections, 14 runs: 2 to 3 s each on 4 vCPUs, summing to 37 s.", "Its runs, timed or not, include those on the perfect crystal, and the semilocal search for the defect's structures."]}}